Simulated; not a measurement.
{"formula": "NaLiMnO3", "space_group": "C2/m", "property": "refractive index and optical absorption", "method": {"name": "r²SCAN+U by independent particles, moved to HSE06's gap, without excitons, local fields, phonons or spin–orbit coupling", "program": "dft", "known_error": "We have no test on magnets, and in our tests on 54 other crystals with direct gaps over 1.2 eV, it missed the refractive index measured below the gap by 3% on average."}, "notes": ["In a magnet one shift for all transitions is crude, and those within an ion's own shell, which colour many such crystals, are missing.", "The onsets share the error of HSE06's gap. In our tests on 44 magnetic insulators of 3d metals, HSE06 missed the measured gap, mostly an edge of absorption, by 0.7 eV on average, and was usually too wide.", "Coordinates of k are in the reciprocal axes of the conventional cell.", "The remaining notes are on the crystal's structure and ground state.", "In our tests on oxides, the gap in r²SCAN with a U missed measured ones by 0.5 eV on average, and was about as often too wide as too narrow.", "r²SCAN+U can choose the wrong magnetic order, or give one to a crystal that really has none."], "caution": "The crystal's structure or ground state is in some doubt; see the notes after the results.", "structure": {"cell": {"a": 5.058, "b": 8.668, "c": 5.32, "beta": 106.86}, "sites": [["Na", "4g", 0, 0.3424, 0], ["Li", "2a", 0, 0, 0], ["Li", "2d", 0, 0.5, 0.5], ["Mn", "4h", 0, 0.1673, 0.5], ["O", "4i", 0.1928, 0, 0.7133], ["O", "8j", 0.2422, 0.3239, 0.7007]], "relaxed_in": "r²SCAN+U (U = 1.7 eV on Mn)", "starting_structure": "a calculated one, made by putting other elements into a structure from the Materials Project or the Crystallography Open Database and relaxing it with the learned potential PET-OMat"}, "values": {"refractive_index_at_long_wavelengths": 2.13, "electronic_permittivity": 4.54, "refractive_index_at_589_nm": 2.22, "refractive_index_at_589_nm_by_polarisation": {"perpendicular to the ab plane": 2.08, "along a": 2.28, "along b": 2.3}, "birefringence_at_long_wavelengths": 0.184, "birefringence_at_589_nm": 0.218, "abbe_number": 16, "onset_of_direct_absorption_at_1_per_μm_eV": 3.82, "onset_above_band_gap_eV": 0.17, "onset_of_direct_absorption_at_10_per_μm_eV": 3.97, "direct_absorption_at_589_nm_per_μm": 0, "efficiency_of_an_ideal_solar_cell_0.5_μm_thick_by_direct_absorption_percent": 0.2}, "ground_state": {"method": "r²SCAN+U", "program": "dft", "energy_above_hull_meV_per_atom": 15, "magnetic_order": "ferromagnetic", "kind_of_order_is_decided_in_this_method": false}, "notes_on_the_results": {"notes": ["Every transition is moved up by 1.24 eV, which makes the least direct gap 3.82 eV, as in HSE06. The band gap in HSE06 is 3.65 eV, and without phonons nothing is absorbed between the two.", "The transition across r²SCAN+U's least direct gap, at a point near k = (0.61, 0.03, −0.39), is weak: its Kane energy 2|p|²/m is 0.39 eV, as a mean over polarisations. The first transition at that point whose mean Kane energy is 1 eV or more lies 1.35 eV higher.", "Some polarisation reaches 1 per μm at 3.82 eV, and at 3.94 eV all of them do, a spread of 0.12 eV. The first polarisation lies along b and the last at 24° from c, 90° apart.", "Up to 11 eV, the mean ε₂, smoothed by 0.1 eV, has peaks of 8.1 at 5.6 eV and 5.9 at 6.8 eV.", "The remaining notes are on the crystal's structure and ground state.", "The magnetic order is undecided, since the lowest states are too close to rank with confidence.", "The gap depends on the order: in r²SCAN+U and on the same k-points, another state, with opposed spins and no net moment, has a gap that is 0.26 eV wider."]}, "run_times": {"this_property": ["HSE06 single point with band energies (12 atoms, 63 k-points, bands at 8 k-points, spin-polarised): 24 s on 16 vCPUs (AMD EPYC).", "r²SCAN+U single point with independent-particle optics (12 atoms, 8×8×8 k-mesh, 87 bands, k·p interpolation between the k-points, spin-polarised): 29 s on 16 vCPUs (AMD EPYC).", "r²SCAN+U single point with independent-particle optics (12 atoms, 8×8×8 k-mesh, 1 k-point for the optics, 28 empty bands, spin-polarised): 31 s on 16 vCPUs (AMD EPYC).", "Together these used 22 vCPU-minutes."]}}